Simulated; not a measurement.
{"formula": "BaBi2", "space_group": "P2_1/m", "property": "surface energy and work function", "of": {"face": "(0 0 1)", "terminations": ["half a plane of Ba, with Bi at 0.87 Å beneath it as cut", "half a plane of Ba, with Bi at 2.50 Å beneath it as cut"]}, "method": {"name": "r²SCAN+rVV10 on a slab", "program": "dft", "known_error": "In our r²SCAN tests, work functions were 0.2 eV too low on average and up to 0.7 (37 faces of 16 crystals), and five elements' mean surface energies within 21% of measurement; compounds' are untested."}, "notes": ["The surface stress is rough: in our test on one face of a metal, it went from 0.8 to 1.9 N/m with the mesh and the thickness.", "The cut leaves half of one plane on each side, and a face that ends in a whole plane can have very different values.", "The cut breaks 20.6 Ba–Bi (3.60 to 3.97 Å) and 4.1 Ba–Ba (4.47 Å) bonds per nm², for the two new faces together.", "The slab's two sides differ, so its energy and stress are their means, and any pair of numbers is in the order of the terminations.", "The slab is bare and stoichiometric. A learned potential (PET-OMat) chose its cut and starting positions, from which r²SCAN+rVV10 relaxed it, with its middle held. A reconstruction may have been missed, and no other thickness was tried.", "The values leave out spin–orbit coupling."], "caution": "The crystal's structure or ground state is in some doubt; see the notes after the results.", "structure": {"cell": {"a": 5.268, "b": 4.604, "c": 9.479, "beta": 102.7}, "sites": [["Ba", "2e", 0.0828, 0.25, 0.207], ["Bi", "2e", 0.4546, 0.25, 0.8871], ["Bi", "2e", 0.6814, 0.25, 0.4776]], "relaxed_in": "r²SCAN+rVV10", "starting_structure": "a calculated one, made by putting other elements into a structure from the Materials Project or the Crystallography Open Database and relaxing it with the learned potential PET-OMat", "slab": {"atoms": 24, "thickness_A": 18.5, "surface_cell": {"a": 7.0, "b": 7.0, "gamma": 82.3}}}, "values": {"mean_surface_energy_J_per_m2": 0.69, "work_function_eV": [2.36, 1.31], "mean_tensile_surface_stress_averaged_over_directions_N_per_m": 0.1, "outer_atoms_move_out_from_slab_middle_A": [{"Ba": -0.39}, {"Ba": -0.44}]}, "ground_state": {"method": "r²SCAN+rVV10", "program": "dft", "energy_above_hull_meV_per_atom": 0, "magnetic_order": "none"}, "notes_on_the_results": {"notes": ["Another cut of this face gives 0.78 J/m², as the mean of its two sides.", "Another cut of this face gives 0.66 J/m².", "The remaining notes are on the crystal's structure and ground state.", "Learned potentials relaxed some other structures of this formula and put them higher, and DFT didn't calculate them, so one may still be lower.", "Spin–orbit coupling takes the ground state's density of states at the Fermi level from 0.12 to 0.20 per eV per atom."]}, "run_times": {"this_property": ["The learned potential PET-OMat, first guess at the structure, which DFT may not use (6 atoms): 9 s on 4 vCPUs (AMD EPYC).", "The learned potential PET-OMat, screening and relaxations of candidate slabs, 3 runs (at most 112 atoms): from 42 s (1 face) to 2.4 min (14 faces) on 16 vCPUs (AMD EPYC), summing to 3.8 min.", "r²SCAN+rVV10 relaxation in a fixed cell, 5 runs (cell with vacuum): from 24 s (18 atoms, 32 k-points, 5 steps) to 65 s (12 atoms, 56 k-points, 6 steps) on 16 vCPUs, summing to 3.9 min.", "r²SCAN+rVV10 single point, 9 runs: from 16 s (12 atoms, 8×8×8 k-mesh) to 54 s (18 atoms, 72 k-points, cell with vacuum) on 16 vCPUs, summing to 4.5 min.", "Together these used 3.2 vCPU-hours.", "These runs were for 5 cuts of its faces together."]}}